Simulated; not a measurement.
{"material": "VIr on ZnO(10-10)", "family": "contacts to zinc oxide and gallium oxide", "design": {"semiconductor": "ZnO", "face": "(10-10)", "contact": "VIr"}, "name": "VIr on ZnO(10-10)", "semiconductor": "ZnO", "semiconductor_face": "(10-10)", "contact": "VIr", "contact_structure": "relaxed from COD 2310206", "contact_space_group": "Cmmm", "spin": "none, so any magnetic order is left out", "terminating_element": null, "segregated_element": null, "method": "Periodic cells of alternating semiconductor and contact, each with two interfaces and its own orientation of the contact, which takes the strain. The learned potential PET-MAD chose each cell's endings and arrangement. Our DFT code then relaxed all but the semiconductor's middle in r²SCAN (PAW, 480 eV). A barrier joins r²SCAN's Fermi level to the bulk's HSE06 band edges through the electrostatic potential in that middle, with spin–orbit coupling in the valence edge. It and the interface energy are means of the cell's two interfaces. The interface energy is against the bulk semiconductor and the strained contact, whose strain energy is the learned potential's, at the chemical potentials given, which are in the middle of any range that is left free, and against the pure element for any added atoms. That with no reservoir has each cell at the potentials that favour it least, of those that the two crystals allow. A relaxation has settled once its forces are under 0.12 eV/Å and the next step promises under 0.03 eV, or once they are under 0.35 eV/Å and two steps have gained under 0.03 eV.", "check_against_measurements": {"summary": "This method failed its comparison with measurements on such contacts. Against published electron barriers of 28 contacts on ZnO and β-Ga₂O₃, it was 0.57 eV off (root mean square), and 0.28 eV too low on average. The difference between two contacts was 0.75 eV off, which is worse than the 0.25 eV of predicting none, as it makes barriers vary with the metal far more than measured ones do. Compounds and interface energies are unchecked. That comparison came before the search was made to favour stoichiometric faces, and a rerun of most of its cases was still worse than predicting none. The calculated gaps of ZnO and β-Ga₂O₃ are only 2.50 and 4.19 eV, against a measured 3.35 (as quoted in Allen's thesis, University of Canterbury, 2008) and 4.88 (as quoted by Mock et al., Physical Review B 96, 245205, 2017), so hole barriers are probably too low. So these values are this method's, and aren't known to be a real contact's.", "properties": {}}, "notes": ["every interface is clean and at 0 K; the search lets the outer 3 to 4 Å of each crystal mix, which for a reactive metal can take up most or all of the contact, as that may be only 11 Å thick", "the search is short and can miss the lowest arrangement, and the barriers have no image lowering or band bending", "the k-mesh is shifted to leave out the zone's centre, so states at a band's very edge aren't sampled; a negative barrier means that the Fermi level lies in the band, and its size is rough", "VASP supplied the band edges' small steps from the k-mesh to the true extrema, and the spin–orbit shift", "in choosing the cells, any more or less O than a stoichiometric face has was priced at whichever end of the semiconductor's range of chemical potentials favours it least"], "caution": "Some of these results are doubtful; see the notes after them.", "electron_barrier_eV": -0.13, "hole_barrier_eV": 2.62, "hse06_band_gap_eV": 2.5, "interface_energy_J_per_m2": 1.36, "interface_energy_with_no_reservoir_J_per_m2": 1.57, "values_are": "means over the cells", "cells_without_a_result": 0, "barrier_standard_error_eV": 0.16, "barrier_standard_error_is": "from the 0.27 eV by which such a contact's cells usually scatter", "chemical_potentials_against_the_elements_eV": {"Zn": -1.64, "O": -1.64, "V": -0.61, "Ir": -0.61}, "cells": [{"contact_face": "(021)", "contact_strains_percent": [6.1, -5.0], "area_angstrom2": 50.8, "formula": "Ir24O42V24Zn42", "electron_barrier_eV": -0.19, "hole_barrier_eV": 2.69, "interface_energy_J_per_m2": 1.28, "k_mesh": [6, 4, 1], "largest_force_eV_per_angstrom": 0.095, "relaxation_settled": true, "thickest_mixed_layer_angstrom": 0.0, "contact_atoms": 48, "contact_atoms_over_3.6_angstrom_from_the_semiconductors": 31, "structure_from_the_learned_potential": {"lattice_angstrom": [[0.0, 5.226, 0.0], [-9.716, 0.0, 0.0], [-1.137, 0.162, 33.236]], "species": ["V", "Ir", "V", "V", "Ir", "V", "Ir", "Ir", "Ir", "Ir", "Ir", "V", "Ir", "V", "V", "V", "O", "O", "O", "Zn", "Zn", "Zn", "Zn", "Zn", "O", "O", "Zn", "O", "O", "O", "O", "Zn", "Zn", "Zn", "Zn", "O", "Zn", "O", "Zn", "O", "Zn", "O", "Zn", "O", "Zn", "O", "Zn", "O", "Zn", "O", "Zn", "O", "Zn", "O", "Zn", "O", "Zn", "O", "Zn", "O", "Zn", "O", "Zn", "O", "Zn", "O", "Zn", "O", "Zn", "O", "Zn", "O", "Zn", "O", "Zn", "O", "Zn", "O", "Zn", "O", "Zn", "O", "Zn", "Zn", "Zn", "O", "O", "O", "O", "Zn", "O", "O", "Zn", "Zn", "O", "Zn", "Zn", "Zn", "O", "O", "V", "V", "V", "V", "Ir", "Ir", "Ir", "Ir", "Ir", "Ir", "V", "V", "Ir", "V", "Ir", "V", "Ir", "Ir", "V", "V", "V", "V", "Ir", "Ir", "Ir", "Ir", "V", "V", "V", "V", "Ir", "Ir"], "cartesian_positions_angstrom": [[-5.724, 3.006, -13.358], [-8.139, 2.035, -13.514], [-8.434, 4.755, -13.269], [-3.302, 1.59, -13.363], [-0.911, 3.302, -13.373], [-0.943, 0.644, -13.327], [-5.926, 0.336, -13.1], [-3.438, 4.331, -12.968], [-7.229, 3.413, -11.388], [-4.782, 2.098, -11.323], [-2.113, 2.498, -11.235], [-9.403, 1.854, -11.313], [-0.097, 4.51, -11.116], [-7.296, 0.699, -10.834], [-2.482, 0.134, -10.856], [-5.163, 4.833, -10.616], [-9.06, 0.759, -9.698], [-3.548, 5.082, -9.405], [-6.294, 0.5, -9.221], [-3.525, 2.908, -9.236], [-6.196, 2.597, -9.2], [-0.723, 2.929, -9.181], [-9.629, 0.091, -7.704], [-3.233, 5.194, -7.407], [-0.041, 3.314, -7.464], [-6.48, 3.176, -7.398], [-6.48, 5.151, -7.369], [-3.264, 3.187, -7.354], [-1.55, 0.619, -6.667], [-8.121, 0.622, -6.58], [-4.843, 0.579, -6.509], [-8.153, 2.6, -6.545], [-1.616, 2.59, -6.472], [-4.878, 2.542, -6.439], [-4.858, -0.011, -4.61], [-4.86, 3.248, -4.64], [-1.606, 0.026, -4.695], [-1.619, 3.269, -4.665], [-8.105, 0.005, -4.666], [-8.102, 3.247, -4.699], [-6.478, 2.62, -3.74], [-6.478, 0.64, -3.74], [-3.239, 2.62, -3.74], [-3.239, 0.64, -3.74], [0.0, 2.62, -3.74], [0.0, 0.64, -3.74], [-3.239, 0.008, -1.87], [-3.239, 3.253, -1.87], [0.0, 0.008, -1.87], [0.0, 3.253, -1.87], [-6.478, 0.008, -1.87], [-6.478, 3.253, -1.87], [-4.858, 2.62, -0.935], [-4.858, 0.64, -0.935], [-1.619, 2.62, -0.935], [-1.619, 0.64, -0.935], [-8.097, 2.62, -0.935], [-8.097, 0.64, -0.935], [-1.619, 0.008, 0.935], [-1.619, 3.253, 0.935], [-8.097, 0.008, 0.935], [-8.097, 3.253, 0.935], [-4.858, 0.008, 0.935], [-4.858, 3.253, 0.935], [-3.239, 2.62, 1.87], [-3.239, 0.64, 1.87], [0.0, 2.62, 1.87], [0.0, 0.64, 1.87], [-6.478, 2.62, 1.87], [-6.478, 0.64, 1.87], [0.0, 0.008, 3.74], [0.0, 3.253, 3.74], [-6.478, 0.008, 3.74], [-6.478, 3.253, 3.74], [-3.239, 0.008, 3.74], [-3.239, 3.253, 3.74], [-1.617, 2.619, 4.66], [-1.614, 0.636, 4.677], [-8.107, 2.606, 4.647], [-8.095, 0.624, 4.707], [-4.857, 2.63, 4.639], [-4.854, 0.656, 4.65], [-1.585, 5.168, 6.485], [-4.829, 5.252, 6.48], [-8.067, 5.211, 6.564], [-8.211, 3.23, 6.54], [-4.842, 3.283, 6.538], [-1.623, 3.197, 6.588], [-6.426, 0.77, 7.381], [-6.519, 2.726, 7.363], [-3.196, 0.612, 7.406], [0.005, 0.525, 7.517], [-3.264, 2.614, 7.454], [-0.031, 2.525, 7.532], [-6.805, 3.716, 9.026], [-6.038, 0.474, 9.235], [-0.188, -0.051, 9.325], [-3.058, 0.338, 9.286], [-0.414, 2.678, 9.518], [-3.286, 2.683, 9.481], [-1.863, 3.171, 10.72], [-6.807, 3.704, 10.744], [-4.28, 2.197, 10.985], [-9.291, 2.05, 11.089], [-4.518, 4.878, 11.244], [-1.723, 0.307, 11.414], [-8.877, 4.677, 11.548], [-6.767, 1.377, 11.473], [-2.921, 2.009, 13.127], [-5.416, 3.222, 13.198], [-0.624, 3.587, 13.266], [-2.931, 4.516, 13.368], [-7.468, 5.131, 13.612], [-7.929, 2.634, 13.444], [-0.322, 1.086, 13.584], [-5.136, 0.64, 13.444], [-6.406, 1.713, 15.493], [-1.526, 4.469, 15.54], [-4.088, 3.18, 15.488], [-8.767, 5.298, 15.617], [-6.332, 4.269, 15.697], [-1.776, 1.96, 15.509], [-3.921, 5.724, 15.572], [-9.026, 2.721, 15.73], [-5.482, 3.068, 17.791], [-0.535, 0.781, 17.606], [-3.172, 4.628, 17.854], [-7.703, 1.547, 17.703], [-5.448, 0.406, 17.796], [-0.814, 3.417, 17.773], [-3.044, 1.976, 17.71], [-8.045, 4.234, 17.886]]}, "structure_relaxed_in_r2scan": {"lattice_angstrom": [[0.0, 5.226, 0.0], [-9.716, 0.0, 0.0], [-1.126, 0.2, 33.209]], "species": ["V", "Ir", "V", "V", "Ir", "V", "Ir", "Ir", "Ir", "Ir", "Ir", "V", "Ir", "V", "V", "V", "O", "O", "O", "Zn", "Zn", "Zn", "Zn", "Zn", "O", "O", "Zn", "O", "O", "O", "O", "Zn", "Zn", "Zn", "Zn", "O", "Zn", "O", "Zn", "O", "Zn", "O", "Zn", "O", "Zn", "O", "Zn", "O", "Zn", "O", "Zn", "O", "Zn", "O", "Zn", "O", "Zn", "O", "Zn", "O", "Zn", "O", "Zn", "O", "Zn", "O", "Zn", "O", "Zn", "O", "Zn", "O", "Zn", "O", "Zn", "O", "Zn", "O", "Zn", "O", "Zn", "O", "Zn", "Zn", "Zn", "O", "O", "O", "O", "Zn", "O", "O", "Zn", "Zn", "O", "Zn", "Zn", "Zn", "O", "O", "V", "V", "V", "V", "Ir", "Ir", "Ir", "Ir", "Ir", "Ir", "V", "V", "Ir", "V", "Ir", "V", "Ir", "Ir", "V", "V", "V", "V", "Ir", "Ir", "Ir", "Ir", "V", "V", "V", "V", "Ir", "Ir"], "cartesian_positions_angstrom": [[-5.726, 2.956, -13.394], [-8.151, 1.968, -13.469], [-8.44, 4.704, -13.254], [-3.314, 1.546, -13.379], [-0.898, 3.287, -13.356], [-0.936, 0.598, -13.339], [-5.904, 0.274, -13.116], [-3.408, 4.273, -12.927], [-7.181, 3.451, -11.414], [-4.791, 2.072, -11.354], [-2.103, 2.438, -11.233], [-9.405, 1.861, -11.261], [-0.074, 4.558, -11.123], [-7.299, 0.745, -10.839], [-2.482, 0.102, -10.9], [-5.222, 4.913, -10.587], [-9.022, 0.768, -9.649], [-3.537, 5.068, -9.43], [-6.309, 0.53, -9.189], [-3.524, 2.9, -9.253], [-6.186, 2.636, -9.219], [-0.748, 2.961, -9.186], [-9.607, 0.12, -7.724], [-3.234, 5.219, -7.447], [-0.055, 3.351, -7.461], [-6.486, 3.203, -7.392], [-6.478, 5.173, -7.36], [-3.271, 3.222, -7.339], [-1.546, 0.641, -6.68], [-8.119, 0.649, -6.558], [-4.83, 0.605, -6.504], [-8.16, 2.624, -6.56], [-1.626, 2.612, -6.48], [-4.882, 2.568, -6.447], [-4.856, -0.006, -4.629], [-4.862, 3.254, -4.625], [-1.604, 0.032, -4.727], [-1.619, 3.276, -4.654], [-8.107, 0.007, -4.676], [-8.104, 3.252, -4.688], [-6.478, 2.62, -3.74], [-6.478, 0.64, -3.74], [-3.239, 2.62, -3.74], [-3.239, 0.64, -3.74], [0.0, 2.62, -3.74], [0.0, 0.64, -3.74], [-3.239, 0.008, -1.87], [-3.239, 3.253, -1.87], [0.0, 0.008, -1.87], [0.0, 3.253, -1.87], [-6.478, 0.008, -1.87], [-6.478, 3.253, -1.87], [-4.858, 2.62, -0.935], [-4.858, 0.64, -0.935], [-1.619, 2.62, -0.935], [-1.619, 0.64, -0.935], [-8.097, 2.62, -0.935], [-8.097, 0.64, -0.935], [-1.619, 0.008, 0.935], [-1.619, 3.253, 0.935], [-8.097, 0.008, 0.935], [-8.097, 3.253, 0.935], [-4.858, 0.008, 0.935], [-4.858, 3.253, 0.935], [-3.239, 2.62, 1.87], [-3.239, 0.64, 1.87], [0.0, 2.62, 1.87], [0.0, 0.64, 1.87], [-6.478, 2.62, 1.87], [-6.478, 0.64, 1.87], [0.0, 0.008, 3.74], [0.0, 3.253, 3.74], [-6.478, 0.008, 3.74], [-6.478, 3.253, 3.74], [-3.239, 0.008, 3.74], [-3.239, 3.253, 3.74], [-1.617, 2.612, 4.667], [-1.616, 0.632, 4.67], [-8.106, 2.604, 4.662], [-8.094, 0.623, 4.7], [-4.856, 2.627, 4.656], [-4.854, 0.654, 4.647], [-1.595, 5.166, 6.497], [-4.834, 5.254, 6.496], [-8.06, 5.213, 6.579], [-8.199, 3.232, 6.54], [-4.839, 3.284, 6.532], [-1.624, 3.193, 6.569], [-6.425, 0.779, 7.39], [-6.51, 2.733, 7.399], [-3.202, 0.603, 7.417], [0.003, 0.514, 7.501], [-3.257, 2.613, 7.47], [-0.03, 2.515, 7.52], [-6.738, 3.723, 9.05], [-6.042, 0.48, 9.263], [-0.214, -0.039, 9.331], [-3.09, 0.354, 9.326], [-0.44, 2.659, 9.462], [-3.273, 2.673, 9.452], [-1.892, 3.164, 10.761], [-6.79, 3.698, 10.777], [-4.266, 2.281, 11.004], [-9.326, 2.121, 11.014], [-4.521, 4.915, 11.339], [-1.728, 0.298, 11.433], [-8.879, 4.695, 11.54], [-6.776, 1.396, 11.491], [-2.932, 1.954, 13.143], [-5.434, 3.244, 13.275], [-0.656, 3.616, 13.269], [-2.908, 4.451, 13.39], [-7.495, 5.137, 13.613], [-7.909, 2.674, 13.444], [-0.292, 1.12, 13.56], [-5.167, 0.663, 13.509], [-6.409, 1.711, 15.501], [-1.535, 4.484, 15.558], [-4.112, 3.245, 15.501], [-8.785, 5.354, 15.615], [-6.356, 4.297, 15.718], [-1.766, 1.964, 15.47], [-3.902, 5.781, 15.587], [-9.031, 2.769, 15.688], [-5.474, 3.062, 17.753], [-0.545, 0.802, 17.604], [-3.144, 4.666, 17.855], [-7.715, 1.576, 17.69], [-5.452, 0.411, 17.794], [-0.788, 3.377, 17.758], [-3.022, 2.02, 17.701], [-8.045, 4.258, 17.855]]}}, {"contact_face": "(110)", "contact_strains_percent": [5.5, -3.2], "area_angstrom2": 50.8, "formula": "Ir23O49V24Zn48", "electron_barrier_eV": -0.03, "hole_barrier_eV": 2.53, "interface_energy_J_per_m2": 1.17, "rough_electron_barriers_at_the_semiconductors_upper_and_lower_faces_from_the_field_in_its_middle_eV": [0.03, -0.08], "k_mesh": [6, 4, 1], "largest_force_eV_per_angstrom": 0.066, "relaxation_settled": true, "thickest_mixed_layer_angstrom": 0.0, "contact_atoms": 47, "contact_atoms_over_3.6_angstrom_from_the_semiconductors": 28, "structure_from_the_learned_potential": {"lattice_angstrom": [[0.0, 5.226, 0.0], [-9.716, 0.0, 0.0], [-1.989, -2.1, 35.697]], "species": ["V", "V", "V", "V", "Ir", "Ir", "Ir", "Ir", "Ir", "Ir", "Ir", "V", "V", "V", "V", "O", "O", "Zn", "O", "Zn", "Zn", "Zn", "Zn", "O", "O", "Zn", "O", "O", "O", "O", "Zn", "Zn", "Zn", "Zn", "O", "Zn", "O", "Zn", "O", "Zn", "O", "Zn", "O", "Zn", "O", "Zn", "O", "Zn", "O", "Zn", "O", "Zn", "O", "Zn", "O", "Zn", "O", "Zn", "O", "Zn", "O", "Zn", "O", "Zn", "O", "Zn", "O", "Zn", "O", "Zn", "O", "Zn", "O", "Zn", "O", "Zn", "O", "Zn", "O", "Zn", "O", "Zn", "Zn", "Zn", "O", "O", "O", "O", "Zn", "O", "Zn", "O", "Zn", "Zn", "Zn", "O", "Zn", "O", "O", "O", "O", "Zn", "Zn", "O", "Zn", "Zn", "Zn", "Zn", "O", "O", "O", "O", "V", "V", "V", "V", "Ir", "Ir", "Ir", "Ir", "Ir", "Ir", "Ir", "Ir", "V", "V", "V", "V", "V", "V", "V", "V", "Ir", "Ir", "Ir", "Ir", "Ir", "Ir", "Ir", "Ir", "V", "V", "V", "V"], "cartesian_positions_angstrom": [[-8.92, 1.73, -13.322], [-4.001, 4.368, -13.282], [-6.439, 3.031, -13.297], [-1.683, 0.324, -13.15], [-8.811, 4.37, -13.079], [-1.528, 2.967, -13.002], [-3.958, 1.728, -12.891], [-6.409, 0.412, -12.883], [-0.165, 0.924, -11.148], [-5.176, 3.708, -11.177], [-7.799, 2.676, -11.174], [-2.895, 5.076, -10.883], [-0.534, 3.696, -10.966], [-7.544, 5.169, -10.623], [-5.118, 1.089, -10.634], [-1.891, 3.884, -9.784], [-3.569, 0.852, -9.426], [-3.582, 2.881, -9.352], [-6.452, 0.561, -9.241], [-6.471, 2.843, -9.106], [-9.376, 2.118, -9.04], [0.005, 5.154, -7.71], [-3.246, 5.257, -7.534], [-9.673, 3.195, -7.471], [-3.281, 3.27, -7.462], [-6.476, 5.234, -7.325], [-6.477, 3.254, -7.274], [-1.588, 0.597, -6.667], [-8.165, 0.593, -6.561], [-4.825, 0.637, -6.527], [-1.635, 2.597, -6.584], [-4.809, 2.602, -6.449], [-8.12, 2.565, -6.429], [-4.851, 0.008, -4.631], [-4.856, 3.265, -4.634], [-1.614, 0.014, -4.715], [-1.62, 3.243, -4.725], [-8.108, 0.008, -4.646], [-8.099, 3.262, -4.635], [-6.478, 2.62, -3.74], [-6.478, 0.64, -3.74], [-3.239, 2.62, -3.74], [-3.239, 0.64, -3.74], [0.0, 2.62, -3.74], [0.0, 0.64, -3.74], [-3.239, 0.008, -1.87], [-3.239, 3.253, -1.87], [0.0, 0.008, -1.87], [0.0, 3.253, -1.87], [-6.478, 0.008, -1.87], [-6.478, 3.253, -1.87], [-4.858, 2.62, -0.935], [-4.858, 0.64, -0.935], [-1.619, 2.62, -0.935], [-1.619, 0.64, -0.935], [-8.097, 2.62, -0.935], [-8.097, 0.64, -0.935], [-1.619, 0.008, 0.935], [-1.619, 3.253, 0.935], [-8.097, 0.008, 0.935], [-8.097, 3.253, 0.935], [-4.858, 0.008, 0.935], [-4.858, 3.253, 0.935], [-3.239, 2.62, 1.87], [-3.239, 0.64, 1.87], [0.0, 2.62, 1.87], [0.0, 0.64, 1.87], [-6.478, 2.62, 1.87], [-6.478, 0.64, 1.87], [0.0, 0.008, 3.74], [0.0, 3.253, 3.74], [-6.478, 0.008, 3.74], [-6.478, 3.253, 3.74], [-3.239, 0.008, 3.74], [-3.239, 3.253, 3.74], [-1.613, 2.625, 4.666], [-1.613, 0.644, 4.673], [-8.1, 2.619, 4.668], [-8.1, 0.636, 4.686], [-4.861, 2.619, 4.648], [-4.862, 0.645, 4.647], [-4.875, 5.201, 6.47], [-8.136, 5.199, 6.521], [-1.571, 5.225, 6.514], [-4.882, 3.227, 6.548], [-1.567, 3.243, 6.57], [-8.116, 3.22, 6.575], [-3.244, 0.642, 7.346], [-3.223, 2.612, 7.399], [-6.488, 0.588, 7.433], [-6.494, 2.564, 7.453], [-9.705, 0.606, 7.545], [-9.705, 2.593, 7.554], [-3.241, 5.231, 9.158], [-6.474, 5.078, 9.207], [-3.247, 3.274, 9.279], [-0.032, 5.202, 9.41], [-6.524, 3.106, 9.401], [-9.632, 3.201, 9.495], [-1.693, 0.84, 10.064], [-4.869, 0.548, 10.142], [-4.82, 2.53, 10.165], [-1.641, 2.842, 10.325], [-8.039, 0.388, 10.311], [-8.083, 2.362, 10.387], [-2.344, 0.694, 11.844], [-7.498, 4.711, 11.931], [-4.865, 5.202, 11.98], [-4.748, 3.104, 12.058], [-1.948, 3.885, 12.038], [-7.634, 2.446, 12.458], [-0.337, 0.956, 12.662], [-3.281, 3.299, 13.388], [-5.857, 2.343, 13.484], [-1.014, 4.626, 13.658], [-8.44, 1.052, 13.712], [-3.564, 0.874, 14.052], [-6.16, 5.078, 14.097], [-8.463, 3.625, 14.153], [-1.123, 2.135, 14.245], [-4.756, 2.9, 15.733], [-2.285, 4.092, 15.821], [-7.19, 1.649, 15.922], [-9.548, 0.212, 15.954], [-4.829, 0.276, 16.243], [-2.44, 1.471, 16.276], [-7.184, 4.222, 16.281], [-9.65, 2.837, 16.311], [-8.645, 1.56, 18.073], [-6.179, 2.902, 18.028], [-1.388, 5.433, 18.052], [-3.793, 4.18, 17.991], [-8.71, 4.185, 18.419], [-6.305, 5.526, 18.396], [-1.446, 2.863, 18.402], [-3.89, 1.605, 18.387], [-7.506, 2.249, 20.275], [-5.065, 3.543, 20.253], [-9.935, 0.928, 20.254], [-2.66, 4.813, 20.241], [-9.861, 3.566, 20.601], [-7.395, 4.839, 20.655], [-2.638, 2.194, 20.61], [-5.054, 0.912, 20.596]]}, "structure_relaxed_in_r2scan": {"lattice_angstrom": [[0.0, 5.226, 0.0], [-9.716, 0.0, 0.0], [-1.989, -2.108, 35.642]], "species": ["V", "V", "V", "V", "Ir", "Ir", "Ir", "Ir", "Ir", "Ir", "Ir", "V", "V", "V", "V", "O", "O", "Zn", "O", "Zn", "Zn", "Zn", "Zn", "O", "O", "Zn", "O", "O", "O", "O", "Zn", "Zn", "Zn", "Zn", "O", "Zn", "O", "Zn", "O", "Zn", "O", "Zn", "O", "Zn", "O", "Zn", "O", "Zn", "O", "Zn", "O", "Zn", "O", "Zn", "O", "Zn", "O", "Zn", "O", "Zn", "O", "Zn", "O", "Zn", "O", "Zn", "O", "Zn", "O", "Zn", "O", "Zn", "O", "Zn", "O", "Zn", "O", "Zn", "O", "Zn", "O", "Zn", "Zn", "Zn", "O", "O", "O", "O", "Zn", "O", "Zn", "O", "Zn", "Zn", "Zn", "O", "Zn", "O", "O", "O", "O", "Zn", "Zn", "O", "Zn", "Zn", "Zn", "Zn", "O", "O", "O", "O", "V", "V", "V", "V", "Ir", "Ir", "Ir", "Ir", "Ir", "Ir", "Ir", "Ir", "V", "V", "V", "V", "V", "V", "V", "V", "Ir", "Ir", "Ir", "Ir", "Ir", "Ir", "Ir", "Ir", "V", "V", "V", "V"], "cartesian_positions_angstrom": [[-8.92, 1.713, -13.325], [-4.005, 4.315, -13.384], [-6.488, 2.972, -13.286], [-1.581, 0.377, -13.224], [-8.843, 4.36, -13.08], [-1.563, 2.999, -12.992], [-3.924, 1.634, -12.898], [-6.426, 0.405, -12.817], [-0.182, 0.914, -11.156], [-5.078, 3.6, -11.248], [-7.859, 2.761, -11.146], [-3.001, 4.951, -10.907], [-0.604, 3.735, -10.949], [-7.625, 5.148, -10.67], [-5.05, 1.097, -10.623], [-1.899, 3.88, -9.716], [-3.549, 0.794, -9.415], [-3.558, 2.831, -9.292], [-6.476, 0.448, -9.339], [-6.431, 2.946, -9.143], [-9.272, 2.135, -9.038], [-0.024, 5.211, -7.728], [-3.238, 5.26, -7.538], [-9.666, 3.257, -7.471], [-3.273, 3.282, -7.406], [-6.485, 5.274, -7.374], [-6.468, 3.29, -7.276], [-1.6, 0.627, -6.639], [-8.154, 0.64, -6.57], [-4.838, 0.65, -6.537], [-1.602, 2.623, -6.591], [-4.823, 2.618, -6.444], [-8.12, 2.616, -6.444], [-4.852, 0.014, -4.656], [-4.857, 3.272, -4.614], [-1.613, 0.014, -4.728], [-1.617, 3.249, -4.702], [-8.11, 0.022, -4.68], [-8.098, 3.274, -4.622], [-6.478, 2.62, -3.74], [-6.478, 0.64, -3.74], [-3.239, 2.62, -3.74], [-3.239, 0.64, -3.74], [0.0, 2.62, -3.74], [0.0, 0.64, -3.74], [-3.239, 0.008, -1.87], [-3.239, 3.253, -1.87], [0.0, 0.008, -1.87], [0.0, 3.253, -1.87], [-6.478, 0.008, -1.87], [-6.478, 3.253, -1.87], [-4.858, 2.62, -0.935], [-4.858, 0.64, -0.935], [-1.619, 2.62, -0.935], [-1.619, 0.64, -0.935], [-8.097, 2.62, -0.935], [-8.097, 0.64, -0.935], [-1.619, 0.008, 0.935], [-1.619, 3.253, 0.935], [-8.097, 0.008, 0.935], [-8.097, 3.253, 0.935], [-4.858, 0.008, 0.935], [-4.858, 3.253, 0.935], [-3.239, 2.62, 1.87], [-3.239, 0.64, 1.87], [0.0, 2.62, 1.87], [0.0, 0.64, 1.87], [-6.478, 2.62, 1.87], [-6.478, 0.64, 1.87], [0.0, 0.008, 3.74], [0.0, 3.253, 3.74], [-6.478, 0.008, 3.74], [-6.478, 3.253, 3.74], [-3.239, 0.008, 3.74], [-3.239, 3.253, 3.74], [-1.611, 2.625, 4.68], [-1.612, 0.644, 4.668], [-8.101, 2.62, 4.682], [-8.101, 0.636, 4.682], [-4.862, 2.619, 4.659], [-4.862, 0.646, 4.639], [-4.877, 5.211, 6.477], [-8.14, 5.21, 6.538], [-1.566, 5.234, 6.527], [-4.888, 3.236, 6.54], [-1.561, 3.251, 6.566], [-8.116, 3.229, 6.571], [-3.243, 0.655, 7.33], [-3.225, 2.622, 7.406], [-6.489, 0.606, 7.424], [-6.496, 2.581, 7.48], [-9.708, 0.62, 7.553], [-9.7, 2.607, 7.581], [-3.241, 5.257, 9.163], [-6.476, 5.116, 9.222], [-3.251, 3.299, 9.256], [-0.036, 5.232, 9.453], [-6.524, 3.141, 9.401], [-9.614, 3.229, 9.496], [-1.706, 0.87, 10.075], [-4.861, 0.59, 10.122], [-4.813, 2.567, 10.19], [-1.637, 2.858, 10.314], [-8.039, 0.435, 10.307], [-8.064, 2.401, 10.438], [-2.373, 0.695, 11.864], [-7.409, 4.773, 11.923], [-4.866, 5.237, 11.99], [-4.75, 3.127, 12.07], [-1.954, 3.878, 11.98], [-7.622, 2.442, 12.489], [-0.349, 0.937, 12.647], [-3.244, 3.406, 13.429], [-5.806, 2.336, 13.496], [-1.062, 4.605, 13.651], [-8.509, 1.033, 13.722], [-3.564, 0.914, 14.079], [-6.178, 5.135, 14.115], [-8.458, 3.637, 14.128], [-1.147, 2.181, 14.239], [-4.776, 2.905, 15.726], [-2.318, 4.126, 15.849], [-7.206, 1.646, 15.921], [-9.579, 0.211, 15.937], [-4.782, 0.246, 16.238], [-2.347, 1.499, 16.277], [-7.193, 4.198, 16.264], [-9.6, 2.82, 16.311], [-8.665, 1.565, 18.052], [-6.247, 2.887, 17.994], [-1.384, 5.48, 18.029], [-3.822, 4.195, 17.987], [-8.71, 4.197, 18.382], [-6.296, 5.513, 18.345], [-1.443, 2.898, 18.356], [-3.89, 1.622, 18.305], [-7.518, 2.258, 20.259], [-5.069, 3.551, 20.208], [-9.936, 0.932, 20.238], [-2.671, 4.86, 20.209], [-9.873, 3.568, 20.585], [-7.392, 4.838, 20.627], [-2.649, 2.235, 20.559], [-5.039, 0.921, 20.517]]}}, {"contact_face": "(111)", "contact_strains_percent": [3.4, -5.0], "area_angstrom2": 67.7, "formula": "Ir33O72V37Zn72", "electron_barrier_eV": -0.15, "hole_barrier_eV": 2.65, "interface_energy_J_per_m2": 1.63, "k_mesh": [4, 2, 1], "largest_force_eV_per_angstrom": 0.091, "relaxation_settled": true, "thickest_mixed_layer_angstrom": 0.0, "contact_atoms": 70, "contact_atoms_over_3.6_angstrom_from_the_semiconductors": 43, "structure_from_the_learned_potential": {"lattice_angstrom": [[3.239, 5.226, 0.0], [-9.716, 5.226, 0.0], [-5.591, -0.164, 39.959]], "species": ["Ir", "Ir", "V", "Ir", "V", "V", "Ir", "Ir", "V", "V", "Ir", "V", "Ir", "Ir", "Ir", "V", "V", "V", "V", "V", "Zn", "Zn", "Zn", "O", "O", "O", "O", "Zn", "O", "O", "O", "Zn", "Zn", "Zn", "Zn", "O", "Zn", "Zn", "O", "O", "O", "O", "Zn", "Zn", "O", "O", "O", "Zn", "Zn", "Zn", "Zn", "O", "O", "O", "O", "Zn", "O", "Zn", "Zn", "Zn", "Zn", "O", "Zn", "O", "Zn", "O", "Zn", "O", "Zn", "O", "Zn", "O", "Zn", "O", "Zn", "O", "Zn", "O", "Zn", "O", "Zn", "O", "Zn", "O", "Zn", "O", "Zn", "O", "Zn", "O", "Zn", "O", "Zn", "O", "Zn", "O", "Zn", "O", "Zn", "O", "Zn", "O", "Zn", "O", "Zn", "O", "Zn", "O", "Zn", "O", "Zn", "O", "Zn", "O", "Zn", "O", "Zn", "O", "Zn", "O", "Zn", "O", "Zn", "O", "Zn", "Zn", "Zn", "Zn", "O", "O", "O", "O", "O", "Zn", "Zn", "Zn", "Zn", "O", "O", "O", "Zn", "O", "O", "Zn", "O", "Zn", "O", "Zn", "Zn", "O", "Zn", "Zn", "O", "Zn", "O", "O", "Zn", "O", "O", "Zn", "O", "O", "Zn", "Zn", "V", "V", "V", "V", "V", "Ir", "Ir", "Ir", "V", "V", "Ir", "Ir", "Ir", "V", "Ir", "Ir", "Ir", "V", "V", "V", "Ir", "Ir", "Ir", "V", "V", "V", "V", "V", "V", "Ir", "Ir", "Ir", "Ir", "Ir", "Ir", "V", "V", "V", "V", "V", "V", "Ir", "Ir", "Ir", "Ir", "Ir", "Ir", "V", "V", "V"], "cartesian_positions_angstrom": [[-5.46, 9.819, -16.501], [-0.086, 4.606, -16.496], [-0.894, 7.126, -16.459], [-4.384, 4.594, -16.426], [0.224, 1.877, -16.403], [-5.252, 7.184, -16.345], [-3.065, 6.646, -15.191], [-1.96, 1.471, -15.175], [-6.43, 3.955, -15.084], [2.117, 4.167, -15.051], [-7.391, 6.614, -15.018], [-2.19, 4.241, -14.883], [-0.004, 3.106, -14.166], [-4.146, 2.866, -14.152], [-5.522, 8.505, -14.087], [-5.049, 5.662, -13.816], [0.189, 5.433, -13.364], [-0.319, 0.645, -13.361], [-7.521, 5.159, -13.091], [-2.418, 6.156, -12.884], [-2.014, 2.92, -12.443], [-7.825, 8.04, -12.438], [-5.543, 3.518, -12.202], [1.58, 5.802, -12.102], [-4.081, 5.849, -12.084], [-1.061, 5.643, -11.897], [-8.558, 5.95, -11.89], [-4.899, 7.784, -11.873], [-1.7, 3.139, -10.465], [1.651, 3.21, -10.446], [-4.914, 3.303, -10.31], [1.618, 5.173, -10.209], [-4.779, 5.25, -10.138], [-8.115, 5.148, -10.1], [-1.562, 5.057, -10.069], [-4.849, 8.388, -10.075], [-0.013, 2.563, -9.52], [-3.283, 2.551, -9.427], [-6.458, 5.834, -9.337], [-0.031, 0.597, -9.287], [-3.153, 5.832, -9.271], [0.036, 5.814, -9.27], [-6.586, 7.814, -9.294], [-3.153, 7.804, -9.234], [-0.014, 3.195, -7.61], [-3.244, 3.206, -7.552], [-6.509, 8.452, -7.461], [-6.467, 5.216, -7.41], [0.016, 5.172, -7.401], [-6.494, 10.436, -7.404], [-3.228, 5.175, -7.384], [-3.219, 8.469, -7.417], [-8.098, 5.849, -6.539], [-4.847, 5.859, -6.533], [-1.604, 5.832, -6.519], [-1.615, 2.599, -6.584], [1.613, 5.847, -6.51], [1.565, 2.603, -6.547], [-4.871, 7.841, -6.524], [-1.583, 7.811, -6.517], [-1.618, 5.21, -4.633], [-1.618, 3.233, -4.718], [1.62, 5.223, -4.634], [1.611, 3.241, -4.696], [-4.859, 5.229, -4.644], [-4.852, 3.251, -4.679], [-8.097, 5.231, -4.647], [-4.861, 8.478, -4.674], [-3.239, 2.62, -3.74], [0.0, 5.866, -3.74], [0.0, 2.62, -3.74], [0.0, 0.64, -3.74], [-3.239, 7.846, -3.74], [-3.239, 5.866, -3.74], [-6.478, 7.846, -3.74], [-6.478, 5.866, -3.74], [0.0, 5.233, -1.87], [0.0, 3.253, -1.87], [0.0, 0.008, -1.87], [-6.478, 8.479, -1.87], [-3.239, 5.233, -1.87], [-3.239, 3.253, -1.87], [-6.478, 5.233, -1.87], [-3.239, 8.479, -1.87], [-1.619, 2.62, -0.935], [1.619, 5.866, -0.935], [1.619, 2.62, -0.935], [-8.097, 5.866, -0.935], [-4.858, 2.62, -0.935], [-1.619, 5.866, -0.935], [-4.858, 7.846, -0.935], [-4.858, 5.866, -0.935], [1.619, 5.233, 0.935], [1.619, 3.253, 0.935], [-8.097, 5.233, 0.935], [-4.858, 8.479, 0.935], [-1.619, 5.233, 0.935], [-1.619, 3.253, 0.935], [-4.858, 5.233, 0.935], [-4.858, 3.253, 0.935], [0.0, 2.62, 1.87], [0.0, 0.64, 1.87], [-6.478, 7.846, 1.87], [-6.478, 5.866, 1.87], [-3.239, 2.62, 1.87], [0.0, 5.866, 1.87], [-3.239, 7.846, 1.87], [-3.239, 5.866, 1.87], [0.0, 0.008, 3.74], [-6.478, 8.479, 3.74], [-6.478, 5.233, 3.74], [-3.239, 8.479, 3.74], [0.0, 5.233, 3.74], [0.0, 3.253, 3.74], [-3.239, 5.233, 3.74], [-3.239, 3.253, 3.74], [1.62, 2.615, 4.647], [-8.099, 5.861, 4.695], [-4.858, 7.844, 4.638], [-4.86, 5.864, 4.672], [-1.62, 2.611, 4.645], [1.621, 5.857, 4.696], [-4.858, 2.617, 4.649], [-1.616, 5.865, 4.68], [-4.874, 5.205, 6.505], [-1.594, 5.216, 6.521], [1.635, 5.211, 6.544], [-8.112, 5.23, 6.55], [-4.859, 8.475, 6.517], [-1.626, 3.236, 6.536], [1.617, 3.23, 6.542], [-4.852, 3.226, 6.552], [-3.243, 5.836, 7.43], [-3.254, 7.814, 7.406], [-6.465, 7.82, 7.413], [-0.009, 2.584, 7.417], [-3.231, 2.579, 7.435], [0.015, 5.835, 7.502], [-6.468, 5.839, 7.488], [-0.008, 0.61, 7.542], [-3.234, 5.157, 9.237], [-6.419, 8.459, 9.3], [-0.05, 3.246, 9.306], [-6.482, 5.173, 9.327], [-3.316, 8.425, 9.307], [0.022, 5.222, 9.363], [-3.206, 3.178, 9.377], [-6.461, 10.435, 9.42], [1.619, 2.713, 10.075], [-1.657, 5.914, 10.137], [-1.666, 7.886, 10.142], [-4.88, 7.641, 10.198], [-8.052, 5.95, 10.211], [-1.586, 2.483, 10.22], [-4.811, 5.652, 10.326], [1.606, 5.724, 10.424], [-1.916, 5.695, 11.993], [-5.105, 8.274, 12.046], [1.734, 3.01, 12.08], [-7.814, 5.996, 12.11], [-2.235, 8.186, 12.154], [-1.096, 2.546, 12.166], [-4.395, 4.915, 12.18], [1.545, 5.675, 12.474], [-3.753, 8.908, 13.082], [-6.554, 8.406, 13.303], [-2.121, 3.431, 13.354], [0.429, 2.892, 13.464], [-1.464, 7.786, 13.869], [-5.809, 6.071, 13.907], [-0.693, 5.34, 14.056], [-9.205, 5.447, 14.095], [-3.494, 5.133, 14.752], [1.556, 4.857, 15.087], [-3.69, 7.596, 15.192], [-7.869, 7.458, 15.356], [-2.574, 2.212, 15.329], [-7.126, 4.897, 15.5], [-4.856, 3.764, 16.307], [-0.523, 3.785, 16.313], [-6.003, 9.076, 16.412], [-1.496, 6.278, 16.257], [-0.341, 1.229, 16.301], [-5.612, 6.466, 16.414], [-7.858, 5.917, 17.748], [-3.507, 5.855, 17.67], [0.772, 5.904, 17.69], [1.565, 3.35, 17.67], [-3.805, 8.505, 17.698], [-2.684, 3.354, 17.601], [-6.708, 10.076, 18.733], [-5.609, 4.831, 18.688], [-1.269, 4.824, 18.7], [-0.473, 2.263, 18.755], [-5.903, 7.523, 18.776], [-1.546, 7.484, 18.703], [-4.506, 9.599, 20.064], [-3.434, 4.372, 20.054], [0.877, 4.383, 20.097], [-8.025, 7.036, 20.122], [-3.699, 7.039, 20.056], [-2.623, 1.814, 20.073], [-6.583, 8.564, 21.125], [-5.51, 3.32, 21.109], [-1.202, 3.324, 21.126], [-0.398, 0.764, 21.15], [-5.776, 5.978, 21.093], [-1.456, 5.983, 21.099], [-4.417, 8.082, 22.46], [-3.349, 2.85, 22.462], [0.98, 2.851, 22.444], [-7.912, 5.466, 22.461], [-3.608, 5.519, 22.47], [0.71, 5.52, 22.526]]}, "structure_relaxed_in_r2scan": {"lattice_angstrom": [[3.239, 5.226, 0.0], [-9.716, 5.226, 0.0], [-5.543, -0.135, 39.975]], "species": ["Ir", "Ir", "V", "Ir", "V", "V", "Ir", "Ir", "V", "V", "Ir", "V", "Ir", "Ir", "Ir", "V", "V", "V", "V", "V", "Zn", "Zn", "Zn", "O", "O", "O", "O", "Zn", "O", "O", "O", "Zn", "Zn", "Zn", "Zn", "O", "Zn", "Zn", "O", "O", "O", "O", "Zn", "Zn", "O", "O", "O", "Zn", "Zn", "Zn", "Zn", "O", "O", "O", "O", "Zn", "O", "Zn", "Zn", "Zn", "Zn", "O", "Zn", "O", "Zn", "O", "Zn", "O", "Zn", "O", "Zn", "O", "Zn", "O", "Zn", "O", "Zn", "O", "Zn", "O", "Zn", "O", "Zn", "O", "Zn", "O", "Zn", "O", "Zn", "O", "Zn", "O", "Zn", "O", "Zn", "O", "Zn", "O", "Zn", "O", "Zn", "O", "Zn", "O", "Zn", "O", "Zn", "O", "Zn", "O", "Zn", "O", "Zn", "O", "Zn", "O", "Zn", "O", "Zn", "O", "Zn", "O", "Zn", "O", "Zn", "Zn", "Zn", "Zn", "O", "O", "O", "O", "O", "Zn", "Zn", "Zn", "Zn", "O", "O", "O", "Zn", "O", "O", "Zn", "O", "Zn", "O", "Zn", "Zn", "O", "Zn", "Zn", "O", "Zn", "O", "O", "Zn", "O", "O", "Zn", "O", "O", "Zn", "Zn", "V", "V", "V", "V", "V", "Ir", "Ir", "Ir", "V", "V", "Ir", "Ir", "Ir", "V", "Ir", "Ir", "Ir", "V", "V", "V", "Ir", "Ir", "Ir", "V", "V", "V", "V", "V", "V", "Ir", "Ir", "Ir", "Ir", "Ir", "Ir", "V", "V", "V", "V", "V", "V", "Ir", "Ir", "Ir", "Ir", "Ir", "Ir", "V", "V", "V"], "cartesian_positions_angstrom": [[-5.474, 9.815, -16.499], [-0.11, 4.626, -16.462], [-0.898, 7.107, -16.458], [-4.421, 4.608, -16.381], [0.208, 1.859, -16.449], [-5.273, 7.166, -16.264], [-3.053, 6.624, -15.194], [-1.949, 1.467, -15.172], [-6.459, 3.902, -15.122], [2.135, 4.145, -15.065], [-7.428, 6.631, -15.027], [-2.184, 4.192, -14.92], [0.025, 3.099, -14.183], [-4.161, 2.883, -14.142], [-5.514, 8.546, -14.063], [-5.062, 5.604, -13.812], [0.164, 5.41, -13.406], [-0.316, 0.652, -13.353], [-7.511, 5.251, -13.114], [-2.426, 6.191, -12.875], [-1.987, 2.929, -12.488], [-7.787, 8.103, -12.462], [-5.55, 3.57, -12.193], [1.563, 5.834, -12.113], [-4.084, 5.962, -12.069], [-1.068, 5.618, -11.921], [-8.524, 6.071, -11.892], [-4.948, 7.898, -11.842], [-1.696, 3.169, -10.452], [1.654, 3.272, -10.418], [-4.914, 3.363, -10.278], [1.619, 5.232, -10.242], [-4.769, 5.315, -10.19], [-8.105, 5.206, -10.156], [-1.556, 5.088, -10.096], [-4.851, 8.452, -10.017], [-0.004, 2.599, -9.555], [-3.286, 2.59, -9.452], [-6.448, 5.885, -9.34], [-0.02, 0.638, -9.292], [-3.143, 5.876, -9.271], [0.032, 5.855, -9.27], [-6.591, 7.864, -9.292], [-3.152, 7.852, -9.232], [-0.012, 3.222, -7.595], [-3.243, 3.23, -7.537], [-6.511, 8.481, -7.43], [-6.463, 5.245, -7.45], [0.019, 5.197, -7.426], [-6.49, 10.464, -7.437], [-3.225, 5.199, -7.414], [-3.215, 8.498, -7.389], [-8.093, 5.865, -6.537], [-4.844, 5.878, -6.531], [-1.602, 5.848, -6.513], [-1.613, 2.615, -6.599], [1.617, 5.865, -6.507], [1.562, 2.619, -6.554], [-4.869, 7.86, -6.532], [-1.578, 7.826, -6.523], [-1.618, 5.213, -4.651], [-1.618, 3.235, -4.704], [1.621, 5.228, -4.654], [1.61, 3.246, -4.678], [-4.86, 5.234, -4.666], [-4.852, 3.256, -4.663], [-8.096, 5.234, -4.668], [-4.861, 8.482, -4.658], [-3.239, 2.62, -3.74], [0.0, 5.866, -3.74], [0.0, 2.62, -3.74], [0.0, 0.64, -3.74], [-3.239, 7.846, -3.74], [-3.239, 5.866, -3.74], [-6.478, 7.846, -3.74], [-6.478, 5.866, -3.74], [0.0, 5.233, -1.87], [0.0, 3.253, -1.87], [0.0, 0.008, -1.87], [-6.478, 8.479, -1.87], [-3.239, 5.233, -1.87], [-3.239, 3.253, -1.87], [-6.478, 5.233, -1.87], [-3.239, 8.479, -1.87], [-1.619, 2.62, -0.935], [1.619, 5.866, -0.935], [1.619, 2.62, -0.935], [-8.097, 5.866, -0.935], [-4.858, 2.62, -0.935], [-1.619, 5.866, -0.935], [-4.858, 7.846, -0.935], [-4.858, 5.866, -0.935], [1.619, 5.233, 0.935], [1.619, 3.253, 0.935], [-8.097, 5.233, 0.935], [-4.858, 8.479, 0.935], [-1.619, 5.233, 0.935], [-1.619, 3.253, 0.935], [-4.858, 5.233, 0.935], [-4.858, 3.253, 0.935], [0.0, 2.62, 1.87], [0.0, 0.64, 1.87], [-6.478, 7.846, 1.87], [-6.478, 5.866, 1.87], [-3.239, 2.62, 1.87], [0.0, 5.866, 1.87], [-3.239, 7.846, 1.87], [-3.239, 5.866, 1.87], [0.0, 0.008, 3.74], [-6.478, 8.479, 3.74], [-6.478, 5.233, 3.74], [-3.239, 8.479, 3.74], [0.0, 5.233, 3.74], [0.0, 3.253, 3.74], [-3.239, 5.233, 3.74], [-3.239, 3.253, 3.74], [1.621, 2.617, 4.668], [-8.1, 5.863, 4.682], [-4.86, 7.848, 4.661], [-4.861, 5.868, 4.657], [-1.619, 2.614, 4.663], [1.622, 5.861, 4.677], [-4.858, 2.619, 4.666], [-1.616, 5.868, 4.662], [-4.884, 5.226, 6.517], [-1.597, 5.231, 6.527], [1.642, 5.222, 6.546], [-8.114, 5.248, 6.564], [-4.877, 8.494, 6.518], [-1.62, 3.252, 6.531], [1.614, 3.243, 6.542], [-4.859, 3.245, 6.544], [-3.247, 5.864, 7.398], [-3.266, 7.841, 7.427], [-6.476, 7.852, 7.469], [-0.006, 2.606, 7.457], [-3.232, 2.6, 7.447], [0.021, 5.856, 7.464], [-6.476, 5.872, 7.475], [-0.011, 0.631, 7.533], [-3.225, 5.209, 9.238], [-6.448, 8.5, 9.336], [-0.052, 3.276, 9.319], [-6.507, 5.235, 9.353], [-3.34, 8.486, 9.29], [0.03, 5.254, 9.354], [-3.198, 3.231, 9.344], [-6.471, 10.479, 9.45], [1.6, 2.792, 10.196], [-1.633, 5.992, 10.054], [-1.668, 7.958, 10.128], [-4.882, 7.692, 10.234], [-8.078, 6.02, 10.214], [-1.604, 2.512, 10.236], [-4.817, 5.716, 10.277], [1.592, 5.757, 10.422], [-1.865, 5.719, 11.931], [-5.054, 8.382, 12.051], [1.673, 3.036, 12.207], [-7.868, 5.978, 12.135], [-2.171, 8.158, 12.087], [-1.173, 2.604, 12.163], [-4.34, 5.006, 12.149], [1.493, 5.762, 12.559], [-3.581, 8.945, 13.106], [-6.485, 8.424, 13.242], [-2.193, 3.56, 13.303], [0.31, 2.738, 13.56], [-1.429, 7.75, 13.824], [-5.9, 6.022, 13.868], [-0.748, 5.366, 14.077], [-9.282, 5.405, 14.107], [-3.738, 5.105, 14.749], [1.482, 4.898, 15.154], [-3.626, 7.546, 15.19], [-7.851, 7.418, 15.322], [-2.513, 2.225, 15.306], [-7.096, 4.873, 15.537], [-4.846, 3.696, 16.353], [-0.483, 3.734, 16.318], [-5.984, 9.039, 16.373], [-1.447, 6.287, 16.277], [-0.328, 1.13, 16.379], [-5.613, 6.45, 16.465], [-7.832, 5.878, 17.753], [-3.471, 5.807, 17.666], [0.775, 5.875, 17.696], [1.605, 3.308, 17.653], [-3.783, 8.48, 17.702], [-2.661, 3.31, 17.596], [-6.695, 10.027, 18.759], [-5.584, 4.777, 18.725], [-1.27, 4.765, 18.71], [-0.439, 2.232, 18.756], [-5.861, 7.5, 18.786], [-1.511, 7.442, 18.726], [-4.482, 9.587, 20.085], [-3.406, 4.359, 20.08], [0.892, 4.368, 20.101], [-7.986, 7.053, 20.134], [-3.65, 7.039, 20.065], [-2.581, 1.81, 20.087], [-6.571, 8.564, 21.168], [-5.487, 3.318, 21.149], [-1.18, 3.297, 21.177], [-0.36, 0.754, 21.167], [-5.746, 5.993, 21.121], [-1.412, 5.975, 21.117], [-4.393, 8.11, 22.505], [-3.32, 2.856, 22.488], [1.003, 2.853, 22.471], [-7.862, 5.49, 22.478], [-3.573, 5.532, 22.484], [0.758, 5.556, 22.526]]}}], "notes_on_the_results": {"notes": ["at electron barriers under 0.37 eV the Fermi level is inside r²SCAN's own conduction band, whose electrons may hold the barrier up", "the search could add or remove atoms at the chemical potentials given, as if from a reservoir, and the interface energy includes what that gained; had the two crystals been their only source, with pure elements left over, the same cells would give 1.57 J/m², or less if those elements reacted in turn"]}, "run_times": ["structure search with the learned potential PET-MAD, 3 runs (132 to 214 atoms): 759 to 922 s each on 16 vCPUs (AMD EPYC).", "r²SCAN relaxation in our DFT code, 3 runs (132 to 214 atoms): 380 to 1,391 s each on 16 vCPUs (AMD EPYC, Intel Xeon).", "r²SCAN single point in our DFT code (132 atoms): 561 s on 16 vCPUs (AMD EPYC).", "r²SCAN single point in our DFT code, 2 runs (144 to 214 atoms): 263 to 333 s each on 16 vCPUs (AMD EPYC)."]}